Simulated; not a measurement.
{"formula": "Li4Br3Cl", "space_group": "Pmn2_1", "property": "effective masses", "method": {"name": "r²SCAN without spin–orbit coupling or phonons, as the bare bands' conductivity masses, averaged over each edge's carriers at 300 K", "program": "The DFT code and BoltzTraP2 26.3.1", "known_error": "We have no test on bands as narrow as its holes', whose masses depend strongly on the functional, and whose real carriers often hop as small polarons, while in our tests the electrons' masses of 12 semiconductors were 8% off HSE06's."}, "notes": ["A carrier's mass is the harmonic mean over directions.", "The distance to the next band is the least at one k-point, among the states within 0.1 eV of the edge.", "The remaining notes are on the crystal's structure and ground state.", "The gap of a halide in r²SCAN is typically 25 to 35% too narrow, by our tests."], "structure": {"cell": {"a": 8.177, "b": 7.087, "c": 6.575}, "sites": [["Li", "2a", 0, 0.1496, 0], ["Li", "2a", 0, 0.829, 0.4755], ["Li", "4b", 0.2404, 0.6728, 0.0009], ["Br", "2a", 0, 0.1611, 0.6142], ["Br", "4b", 0.2492, 0.3318, 0.1149], ["Cl", "2a", 0, 0.8311, 0.1144]], "relaxed_in": "r²SCAN", "starting_structure": "a calculated one from the Alexandria database"}, "values": {"electron_mass_mₑ": 0.45, "electron_masses_by_direction_mₑ": {"along c": 0.44, "along b": 0.45, "along a": 0.45}, "electron_density_of_states_mass_mₑ": 0.44, "effective_density_of_conduction_states_at_300_K_per_cm3": 7.3e+18, "conduction_bottom_at": "Γ", "distance_to_the_next_conduction_band_eV": 1.55, "hole_mass_mₑ": 3.4, "hole_masses_by_direction_mₑ": {"along c": 2.0, "along a": 4.0, "along b": 6.5}, "hole_density_of_states_mass_mₑ": 4.5, "effective_density_of_valence_states_at_300_K_per_cm3": 2.4e+20, "valence_top_at": "Γ", "distance_to_the_next_valence_band_eV": 0.0}, "ground_state": {"method": "r²SCAN", "program": "dft", "energy_above_hull_meV_per_atom": 2, "magnetic_order": "none"}, "run_times": {"this_property": ["r²SCAN single point with band energies, 5 runs (16 atoms, 36 k-points): from 5 s (bands at 36 k-points) to 24 s (bands at 320 k-points) on 16 vCPUs (AMD EPYC), summing to 67 s.", "r²SCAN single point with band energies (16 atoms, 36 k-points, bands at 10 k-points): 8 s on 4 vCPUs (AMD EPYC).", "BoltzTraP2, band interpolation and Boltzmann transport (16 atoms, 9 bands, 413 irreducible k-points): 20 s on 4 vCPUs (AMD EPYC).", "Together these used 20 vCPU-minutes."]}}